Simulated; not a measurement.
{"formula": "SrSn3Se4", "space_group": "Pm", "property": "Seebeck coefficient against doping and temperature", "of": {"carriers": "holes"}, "method": {"name": "Boltzmann equation at a constant relaxation time, on r²SCAN's bands with spin–orbit coupling and without rVV10", "program": "The DFT code and BoltzTraP2 26.3.1", "known_error": "In our tests on 18 doped crystals with gaps under 1 eV in r²SCAN, it missed 76 measured coefficients by 24 μV/K in the median, and nine in ten by under 100. Our checks add no k-points between the lines that a note describes, so a value can occasionally be off by several times what they show, above all where many bands cross near an edge, as in a supercell."}, "notes": ["Each mass is that of one parabolic band with as many holes and the same conductivity or Seebeck coefficient. Those are of the holes alone, and count the undoped crystal's own among them.", "While one sign of carrier conducts, the coefficient depends on how the relaxation time changes with energy, and not on its length. The second set of values has scattering in proportion to the density of states, which in doped crystals missed measurements by more, nearly always falling short, and sometimes had the wrong sign.", "Doping only moves the Fermi level in the static crystal's bands, which is crude at 10²¹ per cm³. Phonon drag and polarons are left out, and whether the crystal can be so doped or so heated isn't calculated."], "caution": "Some of these results are doubtful; see the notes after them.", "structure": {"cell": {"a": 4.446, "b": 4.222, "c": 11.818, "beta": 91.96}, "sites": [["Sr", "1a", 0, 0, 0], ["Sn", "1a", 0.2247, 0, 0.5064], ["Sn", "1b", 0.5238, 0.5, 0.7308], ["Sn", "1b", 0.7349, 0.5, 0.2398], ["Se", "1a", 0.3324, 0, 0.2499], ["Se", "1a", 0.9318, 0, 0.7358], ["Se", "1b", 0.4928, 0.5, 0.9598], ["Se", "1b", 0.8277, 0.5, 0.4642]], "relaxed_in": "r²SCAN+rVV10", "starting_structure": "a calculated one from the Open Quantum Materials Database"}, "values": {"net_doping_per_cm3": [1e+18, 1e+19, 1e+20, 1e+21], "seebeck_coefficient_microvolt_per_K": {"300 K": [381, 193, 51, 34], "600 K": [468, 275, 109, 66], "900 K": [252, 333, 167, 93]}, "seebeck_coefficient_with_scattering_by_density_of_states_microvolt_per_K": {"300 K": [323, 140, 19, 3], "600 K": [410, 218, 52, -4], "900 K": [314, 265, 87, -5]}, "seebeck_coefficient_by_axis_microvolt_per_K": {"best conducting": {"300 K": [392, 203, 58, 32], "600 K": [479, 285, 113, 60], "900 K": [297, 339, 167, 85]}, "second": {"300 K": [370, 182, 37, 34], "600 K": [452, 258, 94, 69], "900 K": [262, 318, 156, 99]}, "third": {"300 K": [344, 159, 98, 47], "600 K": [478, 304, 184, 91], "900 K": [-173, 388, 258, 122]}}, "conductivity_over_relaxation_time_1e18_per_ohm_m_s": {"300 K": [0.096, 0.93, 6.7, 36], "600 K": [0.079, 0.77, 6.1, 35], "900 K": [0.11, 0.64, 5.4, 33]}, "conductivity_over_relaxation_time_by_axis_1e18_per_ohm_m_s": {"best conducting": {"300 K": [0.15, 1.5, 12, 61], "600 K": [0.13, 1.3, 11, 59], "900 K": [0.19, 1.1, 9.8, 56]}, "second": {"300 K": [0.13, 1.2, 7.2, 37], "600 K": [0.097, 0.93, 6.4, 35], "900 K": [0.12, 0.72, 5.6, 34]}, "third": {"300 K": [0.0087, 0.074, 0.49, 10], "600 K": [0.0064, 0.061, 0.6, 10], "900 K": [0.022, 0.068, 0.7, 9.7]}}, "undoped_seebeck_coefficient_microvolt_per_K": {"300 K": -15, "600 K": -21, "900 K": -41}, "undoped_seebeck_coefficient_with_scattering_by_density_of_states_microvolt_per_K": {"300 K": -160, "600 K": 160, "900 K": 149}, "undoped_seebeck_coefficient_by_axis_microvolt_per_K": {"best conducting": {"300 K": 137, "600 K": 55, "900 K": 26}, "second": {"300 K": 203, "600 K": 60, "900 K": -18}, "third": {"300 K": -1082, "600 K": -622, "900 K": -435}}, "undoped_conductivity_over_relaxation_time_1e18_per_ohm_m_s": {"300 K": 1.9e-06, "600 K": 0.0051, "900 K": 0.091}, "undoped_conductivity_over_relaxation_time_by_axis_1e18_per_ohm_m_s": {"best conducting": {"300 K": 2.6e-06, "600 K": 0.0079, "900 K": 0.15}, "second": {"300 K": 2.2e-06, "600 K": 0.0057, "900 K": 0.098}, "third": {"300 K": 8.3e-07, "600 K": 0.0017, "900 K": 0.03}}, "undoped_carriers_of_each_sign_per_cm3": {"300 K": 9900000000000.0, "600 K": 3.3e+16, "900 K": 7.1e+17}, "fermi_level_below_the_valence_band_top_eV": {"300 K": [-0.05, 0.02, 0.16, 0.48], "600 K": [-0.16, -0.03, 0.14, 0.47], "900 K": [-0.27, -0.11, 0.1, 0.44]}, "conductivity_mass_in_electron_masses": {"300 K": [0.29, 0.3, 0.42, 0.78], "600 K": [0.36, 0.37, 0.46, 0.81], "900 K": [0.44, 0.45, 0.53, 0.85]}, "seebeck_mass_in_electron_masses": {"300 K": [0.42, 0.42, 0.37, 1.1], "600 K": [0.41, 0.42, 0.43, 1.1], "900 K": [0.46, 0.46, 0.51, 1.1]}, "highest_power_factor_over_relaxation_time_1e10_W_per_m_K2_s": {"300 K": 4.2, "600 K": 15, "900 K": 29}, "doping_at_that_power_factor_per_cm3": {"300 K": 8e+20, "600 K": 1e+21, "900 K": 1e+21}, "seebeck_coefficient_at_that_power_factor_microvolt_per_K": {"300 K": 37, "600 K": 66, "900 K": 93}, "with_a_coefficient_of_at_least_100_microvolt_per_K": {"highest_power_factor_over_relaxation_time_1e10_W_per_m_K2_s": {"300 K": 3.6, "600 K": 7.8, "900 K": 27}, "doping_at_that_power_factor_per_cm3": {"300 K": 2e+19, "600 K": 4e+19, "900 K": 8e+20}, "seebeck_coefficient_at_that_power_factor_microvolt_per_K": {"300 K": 151, "600 K": 158, "900 K": 100}}, "gap_of_these_bands_eV": 0.69}, "ground_state": {"method": "r²SCAN+rVV10", "program": "dft", "energy_above_hull_meV_per_atom": 31, "magnetic_order": "none"}, "notes_on_the_results": {"notes": ["The undoped crystal's own electrons and holes change the coefficient by 10 μV/K or more up to 10¹⁸ per cm³ at 900 K, and the second set's often at heavier doping and lower temperature too. Those values hang on the gap, and on giving electrons and holes the same relaxation time. r²SCAN usually makes a gap too narrow. HSE06 gives these bands a gap of 0.83 eV.", "The bands have a gap of 0.69 eV, against a gap of 0.74 eV without spin–orbit coupling.", "Within 0.3 eV of their top, the valence bands have maxima at the zone-boundary point k = (0.5, 0, 0) (one valley). Here k is in the reciprocal axes of the conventional cell. Valleys with a barrier of under 15 meV between them count as one. Where two bands cross, the interpolation can make the crossing look like a valley.", "The sums count the calculated bands' states within 1.2 eV of the band edges, with BoltzTraP2's limit on the Fermi function's argument (fd._FD_XMAX) set to 60. For the second set, our script finds the mean squared velocity at each energy in bins of 0.005 meV, on up to eight randomly shifted k-meshes.", "BoltzTraP2 interpolated the bands from 2,024 k-points that symmetry leaves distinct, and misses further points near the edges by about 1 meV. The crystal's lattice planes lie up to 11.8 Å apart, so each k-point near a band edge was put on a line of 16 across the zone, at right angles to those planes. As a check, the sums were repeated with lines of half as many, and with a Fourier series that is smoother from one line to the next, each time with other random shifts. That changes the given tables of Seebeck coefficients and conductivities by 2% or less, with a coefficient's size taken as at least 86 μV/K and at most 500.", "The undoped values hang on the gap, and the coefficient above all on the assumption that electrons and holes have the same relaxation time. At 600 and 900 K the two sets disagree even in its sign, so the bands alone don't settle it. At 300 and 600 K they hold only for a perfect crystal, since a real one's defects can outnumber so few carriers.", "The values without an axis are for grains of all orientations side by side. In so low a symmetry the axes are the conductivity's principal ones, which are found anew at each doping and temperature. It can conduct under 5% as well along the third as it does at best, so the coefficient there is of little use, and a few carriers of the other sign can set it.", "The highest power factor is sought among the dopings of 10¹⁷ to 10²¹ per cm³ that give the coefficient the carriers' own sign, and leave the Fermi level within 0.5 eV of the gap. At 600 and 900 K it is still rising at one of those limits. At 300, 600 and 900 K its coefficient is under 100 μV/K in size, so the carriers' own conduction of heat would leave a poor thermoelectric.", "The remaining notes are on the crystal's structure and ground state.", "At its size, the gap in r²SCAN+rVV10 is typically 20 to 40% too narrow, by our tests, and can be under half the real one."]}, "run_times": {"this_property": ["r²SCAN single point, 2 runs (8 atoms): 11 s (50 k-points) and 24 s (196 k-points) on 4 vCPUs (Intel Xeon 6975P-C).", "r²SCAN single point with band energies, 3 runs (8 atoms, 100 k-points): from 18 s (bands at 8 k-points) to 64 s (bands at 178 k-points) on 4 vCPUs (Intel Xeon), summing to 1.9 min.", "r²SCAN+SOC single point with band energies, 4 runs (8 atoms, 100 k-points): from 30 s (bands at 60 k-points) to 89 s (bands at 165 k-points) on 16 vCPUs (AMD EPYC), summing to 3.9 min.", "r²SCAN+SOC single point with band energies, 7 runs (8 atoms, 100 k-points, bands at 218 k-points): 2.0 to 3.4 min each on 16 vCPUs (Intel Xeon), summing to 18 min.", "BoltzTraP2, band interpolation and Boltzmann transport (8 atoms, 14 bands, 2,024 irreducible k-points): 2.1 min on 16 vCPUs (AMD EPYC).", "BoltzTraP2, band interpolation and Boltzmann transport, 2 runs (8 atoms, 14 bands): 86 s (1,132 irreducible k-points) and 93 s (2,024 irreducible k-points) on 4 vCPUs (AMD EPYC).", "BoltzTraP2, band interpolation and search for valleys (8 atoms, 14 bands, 504 irreducible k-points): 17 s on 4 vCPUs (Intel Xeon).", "Together these used 6.9 vCPU-hours."]}}